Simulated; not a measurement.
{"formula": "C13H16N4O2", "space_group": "P-1", "property": "orbital make-up of the electronic states", "method": {"name": "r²SCAN+rVV10, with Löwdin's projections of the states", "program": "our DFT code", "known_error": "In our tests on 61 crystals, our DFT code and VASP agreed within 0.05 eV on a centre and 1 point on a share nine times in ten, but another choice of orbitals often changes a share by 10 to 60% of itself, and typically moves a centre by 0.1 eV, or by 0.3 for an early metal's d and 0.7 for a metal's p."}, "notes": ["Our DFT code projects the states on free atoms' orbitals, made orthogonal by Löwdin's method, and our own script averages over energy, so counts and shares are approximate.", "A shell's centre is the mean energy of the middle 80% of its filled states, over all its element's atoms, and its marks are the means around their 10% and 90% points. Its count includes its share of the bonds, so a formally empty shell has one too.", "Energies are from the valence-band top, and states are counted down to −12 eV. A shell may have gaps between its marks, so its centre is a mean and needn't be a level. Weight in a distant band can pull a mark far out, and the centre too.", "The shares of the highest filled and the lowest empty state are means over any states that are degenerate with them. Those within 0.3 eV can differ, since a flatter band nearby can outweigh that state.", "The rest of the states lies in shells that aren't named, such as most elements' outer s, or in no orbital, as between the atoms.", "The remaining notes are on the crystal's structure and ground state.", "In a crystal of molecules, the gap in r²SCAN+rVV10 was typically 35 to 45% narrower than by G₀W₀ in our tests."], "caution": "Some of these results are doubtful; see the notes after them.", "structure": {"cell": {"a": 7.006, "b": 7.089, "c": 12.606, "alpha": 79.77, "beta": 80.28, "gamma": 85.14}, "sites": [["C", "2i", 0.0017, 0.1939, 0.3229], ["C", "2i", 0.0045, 0.6701, 0.3778], ["C", "2i", 0.0164, 0.2104, 0.8137], ["C", "2i", 0.0933, 0.6987, 0.2683], ["C", "2i", 0.1039, 0.2302, 0.2173], ["C", "2i", 0.1669, 0.6095, 0.8423], ["C", "2i", 0.1871, 0.2729, 0.5916], ["C", "2i", 0.1914, 0.7401, 0.6604], ["C", "2i", 0.2128, 0.1552, 0.7811], ["C", "2i", 0.2956, 0.1867, 0.6728], ["C", "2i", 0.2933, 0.6248, 0.2386], ["C", "2i", 0.3101, 0.1597, 0.1896], ["C", "2i", 0.3171, 0.7768, 0.5516], ["H", "2i", 0.0312, 0.1552, 0.9763], ["H", "2i", 0.0689, 0.1143, 0.3897], ["H", "2i", 0.0908, 0.5994, 0.4383], ["H", "2i", 0.1919, 0.758, 0.0575], ["H", "2i", 0.1684, 0.4598, 0.9965], ["H", "2i", 0.2526, 0.2989, 0.5064], ["H", "2i", 0.2401, 0.8668, 0.4912], ["H", "2i", 0.2986, 0.0895, 0.8435], ["H", "2i", 0.3165, 0.0384, 0.1458], ["H", "2i", 0.3669, 0.6417, 0.5227], ["H", "2i", 0.377, 0.1132, 0.2626], ["H", "2i", 0.3856, 0.4473, 0.9046], ["H", "2i", 0.3943, 0.272, 0.1359], ["H", "2i", 0.4478, 0.1455, 0.6507], ["H", "2i", 0.446, 0.8476, 0.5586], ["H", "2i", 0.5094, 0.4632, 0.2887], ["O", "2i", 0.3724, 0.5168, 0.3184], ["O", "2i", 0.3828, 0.6581, 0.1444], ["N", "2i", 0.0204, 0.328, 0.1349], ["N", "2i", 0.0607, 0.8239, 0.0788], ["N", "2i", 0.2523, 0.5128, 0.9246], ["N", "2i", 0.276, 0.6409, 0.7422]], "relaxed_in": "r²SCAN+rVV10", "starting_structure": "a measured one from the Crystallography Open Database"}, "values": {"filled_shells": {"C 2p": {"electrons_per_atom": 2.7, "centre_eV": -5.29, "lower_mark_eV": -9.4, "upper_mark_eV": -1.6}, "H 1s": {"electrons_per_atom": 0.6, "centre_eV": -6.2, "lower_mark_eV": -10.1, "upper_mark_eV": -3.6}, "O 2p": {"electrons_per_atom": 4.7, "centre_eV": -4.45, "lower_mark_eV": -8.9, "upper_mark_eV": -1.5}, "N 2p": {"electrons_per_atom": 3.9, "centre_eV": -4.83, "lower_mark_eV": -9.9, "upper_mark_eV": -0.7}}, "shares_within_0.3_eV_of_the_valence_band_top_percent": {"C 2p": 59, "N 2p": 36, "O 2p": 3, "H 1s": 1, "the rest": 2}, "shares_within_0.3_eV_of_the_conduction_band_bottom_percent": {"C 2p": 67, "N 2p": 13, "O 2p": 12, "H 1s": 3, "the rest": 5}, "shares_of_the_highest_filled_state_percent": {"C 2p": 58, "N 2p": 36, "O 2p": 3, "H 1s": 1, "the rest": 2}, "shares_of_the_lowest_empty_state_percent": {"C 2p": 63, "N 2p": 16, "O 2p": 11, "H 1s": 5, "the rest": 5}}, "ground_state": {"method": "r²SCAN+rVV10", "program": "our DFT code", "energy_above_hull_meV_per_atom": 127, "magnetic_order": "none"}, "notes_on_the_results": {"notes": ["What a shell has below the lowest energy that is counted, as in the 2s bands of N, O and F, is left out, so its count can be short. That limit may run through a band here, so the marks and centres of H 1s may depend on it.", "The remaining notes are on the crystal's structure and ground state.", "Its volume ends 9% smaller than in the measured structure from which it began. The calculation leaves out thermal and zero-point expansion."]}, "run_times": {"this_property": ["Our DFT code, r²SCAN+rVV10 single point with density of states (70 atoms, 48 k-points, 320-point k-mesh for the density of states): 2.3 min on 16 vCPUs (AMD EPYC)."]}}